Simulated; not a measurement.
{"formula": "La2NiO4", "space_group": "Cmce", "property": "surface energy and band edges", "of": {"face": "(0 0 1)", "termination": "half a plane of O, with O at 1.11 Å beneath it as cut"}, "method": {"name": "r²SCAN+U (U = 2.4 eV on Ni) on a slab, with HSE06 for the band edges that are marked so", "program": "dft", "known_error": "Magnets with a gap are untested, and on ten faces of other crystals ionisation energies were on average 0.8 eV too low in r²SCAN and 0.4 eV off in HSE06, and up to 1.7 and 1.1 too low. No slab in those tests had a U."}, "notes": ["The slab was started in the crystal's magnetic order, and no other was tried at the face.", "The moments are sizes, for each element's outermost atoms, however deep those lie. Each is within a sphere whose radius is about 0.4 of its atom's shortest bond, so a change in that bond at the face changes the value by that alone.", "The cut leaves half of one plane on each side, and a face that ends in a whole plane can have very different values.", "The cut breaks 23.5 La–O (2.49 to 3.21 Å) and 5.9 Ni–O (1.97 Å) bonds per nm², for the two new faces together.", "With a U, the d or f electrons at a face may have several states, and no other was sought.", "The slab is bare and stoichiometric. A learned potential (PET-OMat) chose its cut and starting positions, from which r²SCAN+U relaxed it, with its middle held. A reconstruction may have been missed.", "The remaining notes are on the crystal's structure and ground state.", "In our tests on oxides of divalent Mn or Ni, the gap in r²SCAN with a U was mostly too narrow, by up to 1.8 eV.", "r²SCAN+U can choose the wrong magnetic order, or give one to a crystal that really has none."], "caution": "Some of these results are doubtful; see the notes after them.", "structure": {"cell": {"a": 5.475, "b": 12.445, "c": 5.609}, "sites": [["La", "8f", 0, 0.1366, 0.4873], ["Ni", "4a", 0, 0, 0], ["O", "8e", 0.25, 0.4866, 0.25], ["O", "8f", 0, 0.1778, 0.0526]], "relaxed_in": "r²SCAN+U (U = 2.4 eV on Ni)", "starting_structure": "a measured one from the Crystallography Open Database", "slab": {"atoms": 84, "thickness_A": 16.8, "surface_cell": {"a": 5.48, "b": 12.45, "gamma": 90.0}}}, "values": {"surface_energy_J_per_m2": 1.08, "ionisation_energy_eV": 4.98, "electron_affinity_eV": 2.51, "ionisation_energy_hse06_eV": 5.57, "electron_affinity_hse06_eV": 2.16, "gap_at_face_eV": 2.47, "tensile_surface_stress_averaged_over_directions_N_per_m": -0.1, "outer_atoms_move_out_from_slab_middle_A": {"O": -0.33}, "moment_within_spheres_of_topmost_atoms_μB": {"Ni": 1.57}, "their_moment_within_spheres_in_the_crystal_μB": {"Ni": 1.61}}, "ground_state": {"method": "r²SCAN+U", "program": "dft", "energy_above_hull_meV_per_atom": 10, "magnetic_order": "antiferromagnetic"}, "notes_on_the_results": {"notes": ["The surface stress isn't converged with thickness: a thinner slab gives -0.8 N/m."]}, "run_times": {"this_property": ["The learned potential PET-OMat, first guess at the structure, which DFT may not use (14 atoms): 13 s on 4 vCPUs (AMD EPYC).", "The learned potential PET-OMat, screening and relaxations of candidate slabs, 4 runs (at most 96 atoms): from 56 s (1 face) to 3.5 min (13 faces) on 16 vCPUs, summing to 8.2 min.", "r²SCAN+U relaxation in a fixed cell, 5 runs (spin-polarised, cell with vacuum): from 1.7 min (28 atoms, 9 k-points, 6 steps) to 44 min (84 atoms, 6 k-points, 8 steps) on 16 vCPUs, summing to 86 min.", "r²SCAN+U relaxation in a fixed cell (112 atoms, 6 k-points, spin-polarised, cell with vacuum, 5 steps): 31 min on 32 vCPUs (Intel Xeon).", "r²SCAN+U single point, 10 runs (spin-polarised): from 32 s (28 atoms, 40 k-points) to 13 min (84 atoms, 8 k-points, cell with vacuum) on 16 vCPUs, summing to 33 min.", "r²SCAN+U single point (14 atoms, 4×4×4 k-mesh, spin-polarised): 21 s on 4 vCPUs (AMD EPYC).", "r²SCAN+U single point (112 atoms, 6 k-points, spin-polarised, cell with vacuum): 5.1 min on 32 vCPUs (AMD EPYC).", "r²SCAN+U single point with band energies (42 atoms, 16 k-points, bands at 38 k-points, spin-polarised, cell with vacuum): 4.2 min on 16 vCPUs (Intel Xeon).", "r²SCAN+U single point with band energies (14 atoms, 36 k-points, bands at 1 k-point, spin-polarised): 15 s on 4 vCPUs (AMD EPYC).", "r²SCAN+U single point with band energies, 2 runs (spin-polarised, cell with vacuum): 8.9 min (112 atoms, 6 k-points, bands at 17 k-points) and 17 min (84 atoms, 8 k-points, bands at 18 k-points) on 32 vCPUs.", "HSE06 single point with band energies (14 atoms, 36 k-points, bands at 2 k-points, spin-polarised): 3.1 min on 16 vCPUs (Intel Xeon).", "HSE06 single point, 2 runs (spin-polarised, cell with vacuum): 21 min (28 atoms, 9 k-points) and 54 min (56 atoms, 3 k-points) on 16 vCPUs (Intel Xeon).", "HSE06 single point (84 atoms, 4 k-points, spin-polarised, cell with vacuum): 2.6 h on 32 vCPUs (Intel Xeon).", "Together these used 171 vCPU-hours.", "These runs were for 3 cuts of its faces together."]}}